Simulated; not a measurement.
{"formula": "Sb2Te3", "space_group": "R-3m", "property": "a structure, formation energy and energy above competing phases from up to four learned potentials", "method": {"name": "a look by learned potentials, starting from the crystal as relaxed in r²SCAN+rVV10", "program": "UPET 0.3.1; MACE 0.3.16; ASE 3.30", "run_in": "the learned potential PET-MAD", "as_run": ["Learned potentials relaxed the crystal again, with its symmetry kept, so the structure and all values here come from their relaxations and not from DFT's. They give no moments and no gap. This is PET-MAD's structure."], "in_general": "Up to four learned potentials, and not DFT, relax the crystal, its elements and its likeliest competing phases: PET-MAD 1.6 and PET-OMATPES, which learned r²SCAN, and PET-OMat and MACE-MPA-0, which learned PBE. The first that suits it gives the values. None has dispersion or tells magnetic orders apart. For nine in ten dense, nonmagnetic crystals, volume was within 1% of r²SCAN's, and energy above competing phases within 25 meV per atom. ASE relaxes each structure, and our own scripts compare their energies. A gas is taken as a solid, with a fixed correction to r²SCAN's gas in the potentials that learned that functional.", "caveats": ["This crystal's bonds form no network in three dimensions. If its parts are held together only weakly, the volume can be far off, since the energy then changes little with the gaps between them and no potential has dispersion."]}, "notes": ["potential | learned from | space group | volume (Å³ per atom) | formation energy (eV per atom) | height above the lowest mixture (meV per atom) | height above the formula's lowest other listed structure (meV per atom)", "This crystal's bonds form no network in three dimensions. If its parts are held together only weakly, the volume can be far off, since the energy then changes little with the gaps between them and no potential has dispersion.", "Fixed settings of the potentials' relaxations of a crystal and its competing phases, unless a run says otherwise: BFGS moves the atoms and the cell together, in steps of up to 0.15 Å, until the forces are under 0.003 eV/Å or ten energies in a row lie within 0.04 meV per atom. It stops after 300 steps, or fewer in a cell of over 20 atoms, and has then settled only if its energy moved by under 2 meV per atom in the last fifth of those steps."], "values": {"volume_in_a_learned_potential_at_its_own_relaxed_structure_in_Å³_per_atom": 34.07, "formation_energy_in_a_learned_potential_at_its_own_relaxed_structures_in_eV_per_atom": -0.156, "energy_above_competing_phases_in_a_learned_potential_at_its_own_relaxed_structures_in_meV_per_atom": -45}, "structure": {"cell": {"a": 4.284, "c": 31}, "sites": [["Sb", "6c", 0, 0, 0.3971], ["Te", "3a", 0, 0, 0], ["Te", "6c", 0, 0, 0.2148]], "relaxed_in": "r²SCAN+rVV10", "starting_structure": "a measured one from the Crystallography Open Database"}, "notes_on_the_results": {"notes": ["Learned potentials relaxed the crystal again, with its symmetry kept, so the structure and all values here come from their relaxations and not from DFT's. They give no moments and no gap. This is PET-MAD's structure.", "Relaxed Sb₂Te₃: space group R-3m, 5 atoms in the primitive cell, 34.07 Å³ per atom, 6.11 g/cm³", "{\"group\": \"R-3m\", \"cell\": {\"a\": 4.294, \"c\": 32.004}, \"sites\": [[\"Sb\", \"6c\", 0, 0, 0.3956], [\"Te\", \"3a\", 0, 0, 0], [\"Te\", \"6c\", 0, 0, 0.2179]]}", "Neighbours: Sb has 6 Te (3 at 3.01 and 3 at 3.18 Å) [SbTe₆ octahedron, angles 85 to 92°]. Te1 has 6 Sb at 3.18 Å. Te2 has 3 Sb at 3.01 Å.", "The strongest bonds, judged by their lengths, form layers, and the shortest contact between those is Te–Te at 4.11 Å.", "PET-MAD | r²SCAN | R-3m | 34.07 | −0.156 | −45 | −36", "PET-OMATPES | r²SCAN | R-3m | 33.85 | −0.155 | −42 | −32", "PET-OMat | PBE | R-3m | 36.25 | −0.137 | −40 | −35", "MACE-MPA-0 | PBE | R-3m | 34.14 | −0.160 | −45 | −38", "Each potential's energies are on its own scale. It relaxed the elements too, and the listed phases that were likeliest to compete: 2 compounds of other formulas and 2 other structures of this formula. In PET-MAD the energy above these competing phases is −45 meV per atom, which is the height above the mixture.", "In PET-MAD, PET-OMATPES and PET-OMat, the lowest mixture is 85% Sb₈Te₉ (space group R-3m) and 15% elemental Te (space group P3_121), by atoms. In MACE-MPA-0, it is 85% Sb₈Te₉ (space group R-3m) and 15% elemental Te (space group Pm-3m, relaxed from P3_121), by atoms. In each potential, the formula's lowest other listed structure is Sb₂Te₃ (structure by analogy, space group Pnma).", "Relaxing the crystal took 14 steps in PET-MAD, 9 steps in PET-OMATPES (from PET-MAD's result), 19 steps in PET-OMat and 16 steps in MACE-MPA-0."]}, "run_times": {"this_calculation": ["The learned potentials MACE-MPA-0, PET-MAD, PET-OMat and PET-OMATPES, relaxation in each, 9 runs: from 15 s (5 atoms) to 98 s (10 atoms) on 4 vCPUs, summing to 4.7 min."]}}